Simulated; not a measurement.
{"formula": "CsNiF3", "space_group": "P6_3/mmc", "property": "dielectric response", "method": {"name": "r²SCAN+U (U = 2.4 eV on Ni) finite displacements for the vibrations and the Born charges, by forces and Berry phases, and HSE06 perturbation theory for the electronic permittivity, at 0 K, in its magnetic order", "program": "dft", "known_error": "In our tests of this method on magnetic insulators in which HSE06 gave a value, most of them with a U, the electronic permittivity was typically 5% from the measured one (12 crystals, whose mean errors reached 10%), and the static one typically 7% (15, many measured at room temperature, whose mean errors reached 21%)."}, "notes": ["Perturbation theory here doesn't take r²SCAN with spin, so the electronic permittivity is HSE06's, on the same structure.", "The indices and the reflectance, at normal incidence, hold well below the gap and above the vibrations, and the polarisability is by Clausius and Mossotti's relation. A single permittivity is a mean over directions, and the single index and the reflectance follow from the mean electronic permittivity. The principal indices are listed lowest first, and the birefringence is their spread.", "Tensors have x along a and y in the plane of a and b, and a Born tensor is that of the atom at its site's listed position, with a row for each direction of the field.", "The listed frequencies are harmonic, at Γ and transverse, with each degenerate set given once. Stability away from Γ wasn't calculated.", "The remaining notes are on the crystal's structure and ground state.", "In our tests on five chlorides and bromides, the gap in r²SCAN with a U was up to 1.5 eV too narrow. We have tested no fluoride, whose gap may be several eV too narrow.", "r²SCAN+U can choose the wrong magnetic order, or give one to a crystal that really has none."], "caution": "The crystal's structure or ground state is in some doubt; see the notes after the results.", "values": {"static_permittivity": 8.32, "electronic_permittivity": 2.25, "ionic_permittivity": 6.06, "refractive_index": 1.5, "principal_refractive_indices": [1.489, 1.489, 1.525], "birefringence": 0.036, "reflectance_below_the_gap": 0.04, "electronic_polarisability_Å3_per_formula_unit": 6.19, "static_permittivity_tensor": [[5.39, 0, 0], [0, 5.39, 0], [0, 0, 14.2]], "electronic_permittivity_tensor": [[2.22, 0, 0], [0, 2.22, 0], [0, 0, 2.33]], "born_charges_e": [{"site": "Cs", "mean": 1.36, "tensor": [[1.43, 0, 0], [0, 1.43, 0], [0, 0, 1.21]]}, {"site": "Ni", "mean": 1.91, "tensor": [[1.64, 0, 0], [0, 1.64, 0], [0, 0, 2.45]]}, {"site": "F", "mean": -1.09, "tensor": [[-0.87, 0, 0], [0, -1.18, 0], [0, 0, -1.22]]}], "infrared_active_frequencies_cm-1": [36, 91, 254, 334, 408], "permittivity_that_each_adds": [3.4, 1.54, 0.22, 0.55, 0.36], "other_optical_frequencies_cm-1": [42, 71, 104, 163, 177, 206, 241, 289, 315, 329, 375, 441, 460], "highest_polar_longitudinal_frequency_cm-1": 460}, "measured": ["Measured: refractive index 1.4784 (at 589 nm, middle principal value).", "Measured: refractive index 1.5102 (at 589 nm, greatest principal value)."], "structure": {"cell": {"a": 6.24, "c": 5.216}, "sites": [["Cs", "2c", "1/3", "2/3", 0.25], ["Ni", "2a", 0, 0, 0], ["F", "6h", 0.8578, 0.7156, 0.25]], "relaxed_in": "r²SCAN+U (U = 2.4 eV on Ni)", "starting_structure": "a calculated one from the Materials Project"}, "ground_state": {"method": "r²SCAN+U", "program": "dft", "energy_above_hull_meV_per_atom": 8, "magnetic_order": "ferromagnetic", "kind_of_order_is_decided_in_this_method": false}, "notes_on_the_results": {"notes": ["Of the 6.06 that the ions add to the mean permittivity, 3.40 comes from the vibration at 36 cm⁻¹ (kinetic energy 47% Cs, 27% Ni and 26% F), 1.54 from that at 91 cm⁻¹ (46% Cs, 27% Ni and 27% F) and 0.55 from that at 334 cm⁻¹ (51% F and 49% Ni). The polar vibrations' mean frequency, weighted by what each adds and taken over inverse squares, is 46 cm⁻¹.", "The lowest optical vibration's kinetic energy is 47% Cs, 27% Ni and 26% F, and the highest one's 54% F and 46% Ni.", "The structure's symmetry forbids piezoelectricity.", "For comparison, the crystal was relaxed again and calculated wholly in PBEsol, with a U of 6.2 eV on Ni. Its volume there is 0.9% smaller. Its gap on the k-mesh is then 5.21 eV. That gives a mean electronic permittivity of 2.42 and no firm static one, with the lowest vibration at 23 cm⁻¹. That relaxation, and any run in PBEsol with phonons or Berry phases, count in this record's times, but not in its values.", "The remaining notes are on the crystal's structure and ground state.", "The crystal lies 8 meV per atom above another structure of this formula, one from the Materials Project in space group R-3m.", "The magnetic order is undecided, since the lowest states are too close to rank with confidence."]}, "run_times": {"this_property": ["r²SCAN+U finite-difference Γ-point phonons with their ground state (10 atoms, 80 k-points, spin-polarised): 65 s on 16 vCPUs (Intel Xeon).", "r²SCAN+U single point with Berry-phase polarisation, 7 runs (10 atoms, 80 k-points, spin-polarised): 11 to 42 s each on 4 vCPUs (Intel Xeon), summing to 3.2 min.", "HSE06 single point (10 atoms, 3×3×3 k-mesh, spin-polarised): 18 s on 16 vCPUs (Intel Xeon).", "HSE06 DFPT permittivity and Born charges with their ground state (10 atoms, 3×3×3 k-mesh, further k-points of its own for the field's response, spin-polarised): 2.8 min on 16 vCPUs (Intel Xeon).", "PBEsol+U single point, 2 runs (10 atoms, spin-polarised): 7 s (80 k-points) and 15 s (252 k-points) on 4 vCPUs (Intel Xeon).", "PBEsol+U relaxation (10 atoms, 80 k-points, spin-polarised, 6 steps): 17 s on 4 vCPUs (Intel Xeon).", "PBEsol+U single point with band energies, 2 runs (10 atoms, 252 k-points, spin-polarised): 20 s (bands at 60 k-points) and 21 s (bands at 18 k-points) on 4 vCPUs.", "PBEsol+U DFPT Γ-point phonons, permittivity and Born charges with their ground state (10 atoms, 80 k-points, further k-points of its own for the field's response, spin-polarised): 47 s on 16 vCPUs (Intel Xeon).", "Together these used 98 vCPU-minutes."]}}